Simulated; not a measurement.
{"formula": "VFeIr6", "space_group": "P4/mmm", "property": "Mössbauer parameters", "of": {"nucleus": "193Ir"}, "method": {"name": "r²SCAN", "program": "dft", "known_error": "These runs use the DFT code's usual PAW data, as the ground state did."}, "notes": ["The hyperfine field rests on the calculated magnetic order, leaves out its orbital and dipolar parts, which can be as large, and isn't given as a value. It has hardly been tested at this nucleus, and may be several times off.", "Spin–orbit coupling is left out, which can move the gradients at and beside Ir. In our tests it moved some heavy elements' by next to nothing, and Bi's in Bi₂Se₃ by over half.", "The gradients are those of the magnetic state, whose order, uneven filling of the orbitals or slight distortion can give a site a gradient or an asymmetry that the structure's symmetry forbids.", "A range runs over a site's atoms, which the magnetic state makes differ.", "The remaining notes are on the crystal's structure and ground state.", "r²SCAN puts the magnetic metals Cr, Fe and Co too low in energy beside many of their compounds, so one that has been made can seem unstable, most of all where that element is among its competing phases.", "r²SCAN can give a metal moments that are too large, or that the real one lacks, and can choose the wrong order."], "caution": "Some of these results are doubtful; see the notes after them.", "values": {"sites": {"Ir1": {"isomer_shift_mm_per_s": 0.78, "quadrupole_splitting_mm_per_s": -1.18, "Vzz_1e21_V_per_m2": -7.62, "asymmetry": 0.1, "Vzz_axis": "along c", "contact_hyperfine_field_T": null}, "Ir2": {"isomer_shift_mm_per_s": 0.33, "quadrupole_splitting_mm_per_s": -0.56, "Vzz_1e21_V_per_m2": -3.62, "asymmetry": 0.2, "Vzz_axis": "along c", "contact_hyperfine_field_T": null}, "Ir3": {"isomer_shift_mm_per_s": {"from": 0.57, "to": 0.59}, "quadrupole_splitting_mm_per_s": -0.85, "Vzz_1e21_V_per_m2": -5.49, "asymmetry": {"from": 0.0, "to": 0.14}, "Vzz_axis": "at right angles to c", "contact_hyperfine_field_T": null}}, "mean_isomer_shift_mm_per_s": 0.57}, "structure": {"cell": {"a": 3.806, "c": 7.628}, "sites": [["V", "1a", 0, 0, 0], ["Fe", "1b", 0, 0, 0.5], ["Ir", "1c", 0.5, 0.5, 0], ["Ir", "1d", 0.5, 0.5, 0.5], ["Ir", "4i", 0, 0.5, 0.2463]], "relaxed_in": "r²SCAN", "starting_structure": "a calculated one from the Alexandria database"}, "ground_state": {"method": "r²SCAN", "program": "dft", "energy_above_hull_meV_per_atom": 10, "magnetic_order": "antiferromagnetic"}, "notes_on_the_results": {"notes": ["The parameters are for atoms at rest. Velocities are for the γ ray of 73 keV. The splitting has the sign of eQVzz, for the ground level's tabulated quadrupole moment Q of +751 mb (Stone, IAEA, INDC(NDS)-0833, 2021). A site's number counts its element's sites in the structure's order.", "At Ir1 the calculation gives a contact hyperfine field of zero.", "At Ir2, a coarser mesh of k-points changes the quadrupole splitting by 0.03 mm/s.", "At Ir2 the calculation gives a contact hyperfine field of zero.", "At Ir3 the calculation gives a contact hyperfine field of size 0.0 to 7.4 T.", "By Löwdin's projections in the DFT code, Ir1's d orbitals hold 7.88 electrons, and dxy + dx²−y² − (dxz + dyz)/2 − dz² is +0.04, with z along the axis of Vzz; Ir2's d orbitals hold 7.97 electrons, and dxy + dx²−y² − (dxz + dyz)/2 − dz² is +0.09, with z along the axis of Vzz; Ir3's d orbitals hold 7.92 electrons, and dxy + dx²−y² − (dxz + dyz)/2 − dz² is +0.06, with z along the axis of Vzz. These counts move charge from anions to cations, so they compare only between sites with like neighbours, and to about 0.03 electron. A positive imbalance makes Vzz more positive, but uneven p orbitals, which aren't counted, often outweigh it.", "The isomer shift is against Ir metal, from the density at the nucleus by a straight line that is fitted to the measured shifts of 7 sites. So few sites make the known error itself unsure, and five of them are complex ions, which we calculated in salts of our own choice."]}, "run_times": {"this_property": ["r²SCAN single point with electric field gradients (16 atoms, 864 k-points, spin-polarised): 2.7 min on 16 vCPUs (Intel Xeon).", "r²SCAN single point with electric field gradients on a coarser k-mesh as a check (16 atoms, 400 k-points, spin-polarised): 2.0 min on 16 vCPUs (Intel Xeon).", "r²SCAN single point (16 atoms, 400 k-points, spin-polarised): 39 s on 16 vCPUs (AMD EPYC).", "Together these used 87 vCPU-minutes."]}}